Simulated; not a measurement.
{"formula": "CsYbBr3", "space_group": "Pm-3m", "property": "Seebeck coefficient against doping and temperature", "of": {"carriers": "electrons"}, "method": {"name": "Boltzmann equation at a constant relaxation time, on HSE06's bands with spin–orbit coupling, as our own script fitted them to its levels and r²SCAN's", "program": "The DFT code and BoltzTraP2 26.3.1", "known_error": "In our tests on 16 doped crystals with gaps under 1 eV in r²SCAN, it missed 66 measured coefficients by 20 μV/K in the median, and nine in ten by under 70."}, "notes": ["BoltzTraP2 interpolated the bands from 35 k-points that symmetry leaves distinct, and misses further points near the edges by about 1 meV.", "Each mass is that of one parabolic band with as many electrons and the same conductivity or Seebeck coefficient.", "While one sign of carrier conducts, the coefficient depends on how the relaxation time changes with energy, and not on its length. The second set of values has scattering in proportion to the density of states, which in doped crystals missed measurements by more, nearly always falling short, and sometimes had the wrong sign.", "Doping only moves the Fermi level in the static crystal's bands, which is crude at 10²¹ per cm³. Phonon drag and polarons are left out, and whether the crystal can be so doped or so heated isn't calculated.", "The remaining notes are on the crystal's structure and ground state.", "r²SCAN binds trivalent Yb too weakly, by about 0.6 eV for each Yb atom beyond its usual error, and divalent YbCl₂ by 0.4, in our tests against measurement.", "r²SCAN puts ytterbium's filled 4f states too high, so the real gap may be much wider than r²SCAN's.", "With spin–orbit coupling a gap in r²SCAN+rVV10 is usually too narrow, so it needn't be nearer the real one than the gap without."], "caution": "Some of these results are doubtful; see the notes after them.", "values": {"net_doping_per_cm3": [1e+18, 1e+19, 1e+20, 1e+21], "seebeck_coefficient_microvolt_per_K": {"300 K": [-352, -165, -46, null], "600 K": [-437, -243, -89, null], "900 K": [-492, -297, -130, null]}, "seebeck_coefficient_with_scattering_by_density_of_states_microvolt_per_K": {"300 K": [-306, -131, -28, null], "600 K": [-393, -202, -60, null], "900 K": [-443, -248, -83, null]}, "conductivity_over_relaxation_time_1e18_per_ohm_m_s": {"300 K": [0.087, 0.87, 8.3, null], "600 K": [0.087, 0.87, 8.4, null], "900 K": [0.085, 0.85, 8.3, null]}, "fermi_level_above_the_conduction_band_bottom_eV": {"300 K": [-0.04, 0.04, 0.24, null], "600 K": [-0.13, 0.0, 0.23, null], "900 K": [-0.25, -0.06, 0.21, null]}, "conductivity_mass_in_electron_masses": {"300 K": [0.33, 0.32, 0.34, null], "600 K": [0.33, 0.33, 0.34, null], "900 K": [0.33, 0.33, 0.34, null]}, "seebeck_mass_in_electron_masses": {"300 K": [0.33, 0.33, 0.33, null], "600 K": [0.32, 0.32, 0.34, null], "900 K": [0.33, 0.33, 0.36, null]}, "highest_power_factor_over_relaxation_time_1e10_W_per_m_K2_s": {"300 K": 2.4, "600 K": 7.7, "900 K": 21}, "doping_at_that_power_factor_per_cm3": {"300 K": 1e+19, "600 K": 3e+20, "900 K": 4e+20}, "seebeck_coefficient_at_that_power_factor_microvolt_per_K": {"300 K": -140, "600 K": -53, "900 K": -85}, "with_a_coefficient_of_at_least_100_microvolt_per_K": {"highest_power_factor_over_relaxation_time_1e10_W_per_m_K2_s": {"600 K": 6.7, "900 K": 15}, "doping_at_that_power_factor_per_cm3": {"600 K": 5e+19, "900 K": 2e+20}, "seebeck_coefficient_at_that_power_factor_microvolt_per_K": {"600 K": -120, "900 K": -101}}, "gap_of_these_bands_eV": 2.36}, "structure": {"cell": {"a": 5.651}, "sites": [["Cs", "1a", 0, 0, 0], ["Yb", "1b", 0.5, 0.5, 0.5], ["Br", "3c", 0, 0.5, 0.5]], "relaxed_in": "r²SCAN+rVV10", "starting_structure": "a calculated one from the Materials Project"}, "ground_state": {"method": "r²SCAN+rVV10", "program": "dft", "energy_above_hull_meV_per_atom": 0, "magnetic_order": "none"}, "notes_on_the_results": {"notes": ["The bands are r²SCAN's, corrected by a fit to HSE06's own levels at 44 k-points. Near the edges the fit misses a point that is left out of it by about 14 meV, on average.", "The bands have a gap of 2.36 eV, against a gap of 0.44 eV in r²SCAN with spin–orbit coupling. HSE06 places f bands only roughly, so these results would be unreliable if the narrow f bands of Yb lay near a band edge, which this calculation doesn't tell.", "Within 0.3 eV of their bottom, the conduction bands have minima at Γ (one valley).", "A null Seebeck coefficient at one doping is where the Fermi level would lie over 0.5 eV beyond the gap, which wasn't calculated.", "The highest power factor is sought among the dopings of 10¹⁷ to 10²¹ per cm³ that give the coefficient the carriers' own sign, and leave the Fermi level within 0.5 eV of the gap. At 600 and 900 K it is still rising at one of those limits. At 600 and 900 K its coefficient is under 100 μV/K in size, so the carriers' own conduction of heat would leave a poor thermoelectric."]}, "run_times": {"this_property": ["r²SCAN single point, 2 runs (5 atoms): 4 s (54 k-points) and 5 s (256 k-points) on 4 vCPUs (AMD EPYC).", "r²SCAN single point with band energies, 2 runs (5 atoms, 128 k-points): 4 s (bands at 2 k-points) and 9 s (bands at 48 k-points) on 4 vCPUs (AMD EPYC).", "r²SCAN+SOC single point with band energies, 5 runs (5 atoms, 5×5×5 k-mesh): from 12 s (bands at 4 k-points) to 18 s (bands at 31 k-points) on 4 vCPUs (AMD EPYC), summing to 74 s.", "Gaussian-process model of a hybrid's correction to the bands, 3 runs: 1 to 2 s each on 4 vCPUs (AMD EPYC), summing to 4 s.", "HSE06+SOC single point with band energies, 2 runs (5 atoms, 54 k-points, light settings): 5.7 min (bands at 16 k-points) and 6.2 min (bands at 20 k-points) on 16 vCPUs (AMD EPYC).", "BoltzTraP2, band interpolation and Boltzmann transport (5 atoms, 9 bands, 35 irreducible k-points): 6 s on 4 vCPUs (AMD EPYC).", "BoltzTraP2, band interpolation and search for valleys (5 atoms, 9 bands, 35 irreducible k-points): 3 s on 4 vCPUs (AMD EPYC).", "Together these used 3.3 vCPU-hours."]}}